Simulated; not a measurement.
{"formula": "Na4Cd3PaO8", "space_group": "R-3m", "property": "Bader charges", "method": {"name": "r²SCAN, with Bader's analysis of the density", "program": "our DFT code", "known_error": "In our tests on over 100 crystals, our DFT code's and VASP's mean charges of an element differed by 0.01 e in the median, and by about 0.3 e at most, in perchlorates, where our DFT code's match a calculation with all the electrons."}, "notes": ["Sites are numbered by element in the order of the structure's list, and are given only where an element's atoms differ by 0.05 e or more.", "A Bader charge is not an oxidation state: in a salt it's usually smaller, and in an alloy it also counts how the atoms share the space.", "Our own script averages the atoms' charges, and gives any maximum of the density on a bond between two like atoms of a non-metal or metalloid to those atoms.", "Electrons between the atoms, as in an electride, count as an atom's unless the density has a maximum there.", "The values leave out spin–orbit coupling.", "The remaining notes are on the crystal's structure and ground state.", "Few compounds of Pa have been made, so a missing competing phase is likelier than usual.", "Without a U, r²SCAN can turn an insulating oxide or halide with moments into a metal.", "r²SCAN can give a metal moments that are too large, or that the real one lacks, and can choose the wrong order."], "caution": "The crystal's structure or ground state is in some doubt; see the notes after the results.", "structure": {"cell": {"a": 6.667, "c": 16.617}, "sites": [["Na", "3a", 0, 0, 0], ["Na", "9e", 0.5, 0, 0], ["Cd", "9d", 0.5, 0, 0.5], ["Pa", "3b", 0, 0, 0.5], ["O", "6c", 0, 0, 0.2361], ["O", "18h", 0.1556, 0.8444, 0.5765]], "relaxed_in": "r²SCAN", "starting_structure": "a calculated one from the Alexandria database"}, "values": {"mean_charges_e": {"Na": 0.87, "Cd": 1.26, "Pa": 2.84, "O": -1.26}, "charges_of_unlike_sites_e": {"O1": -1.17, "O2": -1.29}, "mean_basin_volumes_Å3": {"Na": 8.2, "Cd": 14.3, "Pa": 15.3, "O": 15.2}}, "ground_state": {"method": "r²SCAN", "program": "our DFT code", "energy_above_hull_meV_per_atom": 40, "magnetic_order": "ferromagnetic", "kind_of_order_is_decided_in_this_method": false}, "notes_on_the_results": {"notes": ["The remaining notes are on the crystal's structure and ground state.", "The magnetic order is undecided, since the lowest states are too close to rank with confidence.", "The ground state's Fermi level lies about 0.2 eV below a gap of about 2.7 eV, with 1 hole between them for every 16 atoms.", "Spin–orbit coupling takes the ground state's density of states at the Fermi level from 0.23 to 0.30 per eV per atom."]}, "run_times": {"this_property": ["Our DFT code, r²SCAN single point with Bader charges (16 atoms, 1,024 k-points, spin-polarised): 24 s on 16 vCPUs (AMD EPYC)."]}}